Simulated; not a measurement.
{"formula": "Sc4CoRh2Zn", "space_group": "R-3m", "property": "Bader charges", "method": {"name": "r²SCAN, with Bader's analysis of the density", "program": "our DFT code", "known_error": "In our tests on over 100 crystals, our DFT code's and VASP's mean charges of an element differed by 0.01 e in the median, and by about 0.3 e at most, in perchlorates, where our DFT code's match a calculation with all the electrons."}, "notes": ["A Bader charge is not an oxidation state: in a salt it's usually smaller, and in an alloy it also counts how the atoms share the space.", "Our own script averages the atoms' charges, and gives any maximum of the density on a bond between two like atoms of a non-metal or metalloid to those atoms.", "Electrons between the atoms, as in an electride, count as an atom's unless the density has a maximum there.", "The remaining notes are on the crystal's structure and ground state.", "r²SCAN puts the magnetic metals Cr, Fe and Co too low in energy beside many of their compounds, so one that has been made can seem unstable, most of all where that element is among its competing phases.", "r²SCAN can give a metal moments that are too large, or that the real one lacks, and can choose the wrong order."], "values": {"mean_charges_e": {"Sc": 1.51, "Co": -1.15, "Rh": -2.01, "Zn": -0.88}, "mean_basin_volumes_Å3": {"Sc": 10.7, "Co": 19.5, "Rh": 26.1, "Zn": 19.7}}, "structure": {"cell": {"a": 4.559, "c": 22.402}, "sites": [["Sc", "6c", 0, 0, 0.1213], ["Sc", "6c", 0, 0, 0.3721], ["Co", "3a", 0, 0, 0], ["Rh", "6c", 0, 0, 0.2496], ["Zn", "3b", 0, 0, 0.5]], "relaxed_in": "r²SCAN", "starting_structure": "a calculated one from the Alexandria database"}, "ground_state": {"method": "r²SCAN", "program": "our DFT code", "energy_above_hull_meV_per_atom": 43, "magnetic_order": "antiferromagnetic"}, "run_times": {"this_property": ["Our DFT code, r²SCAN single point with Bader charges, 2 runs (16 atoms, 384 k-points, spin-polarised): 75 s to 1.9 min each on 16 vCPUs (Intel Xeon)."]}}